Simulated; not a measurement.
{"formula": "Pt2ZrO6", "space_group": "P-31m", "property": "elastic stiffness", "method": {"name": "r²SCAN, from the stresses under strains of about 1% with the atoms relaxed, at 0 K", "program": "dft", "known_error": "In our tests of r²SCAN on semiconductors and insulators without moments, the bulk modulus was typically 6% from the measured one (167 crystals), and the shear modulus 4%, mostly too high (57)."}, "notes": ["The constants are the independent ones, in Voigt's notation, with x along a and y in the plane of a and b.", "The first three moduli are a polycrystal's, as Hill's means of Reuss's and Voigt's bounds, and they give the sound speeds and the Debye temperature. The hydrostatic bulk modulus is a single crystal's, in the limit of zero pressure. The minimum conductivity is Cahill's estimate of what vibrations alone would carry in the same solid fully disordered, at high temperature, and isn't the crystal's.", "An elastically stable crystal can still have unstable vibrations.", "The values leave out spin–orbit coupling.", "The remaining notes are on the crystal's structure and ground state.", "In our tests on compounds of Rh, Ir, Pd, Pt or Au with oxygen or a halogen, the gap in r²SCAN was typically 30 to 50% narrower than HSE06's, which may itself be too wide.", "With spin–orbit coupling a gap in r²SCAN is usually too narrow, so it needn't be nearer the real one than the gap without."], "values": {"bulk_modulus_GPa": 223, "shear_modulus_GPa": 92.9, "young_modulus_GPa": 245, "poisson_ratio": 0.32, "elastically_stable": true, "elastic_constants_GPa": {"C11": 388, "C12": 197, "C13": 183, "C33": 219, "C44": 133, "C15": 6.4}, "density_g_per_cm3": 9.26, "hydrostatic_bulk_modulus_GPa": 210, "bulk_modulus_bounds_GPa": [210, 236], "shear_modulus_bounds_GPa": [84.7, 101], "universal_anisotropy_index": 1.1, "bulk_over_shear_modulus": 2.4, "young_moduli_along_x_y_z_GPa": [227, 227, 105], "linear_compressibilities_along_x_y_z_per_TPa": [0.59, 0.59, 3.57], "longitudinal_sound_speed_km_per_s": 6.12, "transverse_sound_speed_km_per_s": 3.17, "mean_sound_speed_km_per_s": 3.55, "debye_temperature_K": 468, "minimum_lattice_thermal_conductivity_W_per_m_K": 1.4}, "structure": {"cell": {"a": 5.198, "c": 4.426}, "sites": [["Pt", "2c", "1/3", "2/3", 0], ["Zr", "1b", 0, 0, 0.5], ["O", "6k", 0.3406, 0, 0.2365]], "relaxed_in": "r²SCAN", "starting_structure": "a calculated one from the Alexandria database"}, "ground_state": {"method": "r²SCAN", "program": "dft", "energy_above_hull_meV_per_atom": 68, "magnetic_order": "none"}, "run_times": {"this_property": ["r²SCAN relaxation in a fixed cell for the elastic constants, 4 runs (9 atoms, 252 k-points): from 7 s to 9 s (both of those: 5 steps) on 16 vCPUs (AMD EPYC), summing to 32 s."]}}